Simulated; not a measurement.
{"formula": "Ce5Rh4", "space_group": "Pnma", "property": "magnetic ground state among collinear orders", "method": {"name": "r²SCAN", "program": "dft", "known_error": "On compounds of Ce, Yb and the actinides in our tests, it told rightly whether a magnet has a net moment or is an antiferromagnet in 29 of 41, and gave moments to 30 of 43 that have no magnetic order. Its competing phases and elements may have used any of our builds. Put on one zero, their energies agreed within 0.13 meV per atom in nine of ten, but about one magnetic run in fifty ended in another state."}, "notes": ["The moments are spins alone, and a site's is that within a sphere whose radius is about 0.4 of its atom's shortest bond.", "A label such as Ce1 counts that element's sites, in the structure's order.", "The polarisation is averaged over about 0.1 eV.", "r²SCAN leaves the 4f electron of trivalent Ce at the Fermi level, which can make an insulator a metal. A partly filled 4f shell has several states in r²SCAN, and a calculation can end in one that is up to 0.1 eV per atom above the lowest.", "r²SCAN can give a metal moments that are too large, or that the real one lacks, and can choose the wrong order.", "The moment on Ce is the spin alone, without the orbital moment, which opposes the spin and is usually larger."], "caution": "Some of these results are doubtful; see the notes after them.", "values": {"magnetic_order": "ferromagnetic", "kind_of_order_is_decided_in_this_method": false, "net_moment_μB_per_formula_unit": 4.52, "magnetisation_T": 0.25, "site_moments_μB": {"Ce1": 0.81, "Ce2": 0.95, "Ce3": 0.63, "Rh1": -0.08, "Rh2": -0.09, "Rh3": -0.08}, "spin_polarisation_at_fermi_level_percent": 58, "list_of_orders": [{"order": "parallel spins", "energy_meV_per_magnetic_atom": 0}, {"order": "spins opposed in none of the Ce1–Ce2 pairs at 3.45 Å, 1/4 of the Ce1–Ce3 pairs at 3.51 Å and none of the Ce3–Ce3 pairs at 5.36 Å", "energy_meV_per_magnetic_atom": 2.3}, {"order": "spins opposed in none of the Ce1–Ce2 pairs at 3.45 Å, 1/4 of the Ce1–Ce3 pairs at 3.51 Å and half of the Ce3–Ce3 pairs at 5.36 Å", "energy_meV_per_magnetic_atom": 3.0}, {"order": "spins opposed in all of the Ce1–Ce2 pairs at 3.45 Å, all of the Ce1–Ce3 pairs at 3.51 Å and none of the Ce3–Ce3 pairs at 5.36 Å", "energy_meV_per_magnetic_atom": 10.9}]}, "structure": {"cell": {"a": 7.428, "b": 14.87, "c": 7.521}, "sites": [["Ce", "4c", 0.181, 0.25, 0.0281], ["Ce", "8d", 0.0141, 0.592, 0.6781], ["Ce", "8d", 0.1636, 0.6208, 0.1646], ["Rh", "4c", 0.0269, 0.25, 0.6294], ["Rh", "4c", 0.2958, 0.25, 0.3651], ["Rh", "8d", 0.1883, 0.0355, 0.9572]], "relaxed_in": "r²SCAN", "starting_structure": "a measured one from the Crystallography Open Database"}, "ground_state": {"method": "r²SCAN", "program": "dft", "energy_above_hull_meV_per_atom": 11}, "notes_on_the_results": {"notes": ["By their coarse meshes of k-points, the list's energies can be several meV off.", "The magnetic order is undecided, since the lowest states are too close to rank with confidence. One of them has a net moment of 3.8 μB per formula unit, and the values are for another.", "This is the lowest state found from 83 collinear starts (one more did not converge). The list's distances and energies, per Ce, are from rougher runs with fewer k-points, on the structure relaxed from parallel spins. The list leaves out further states, from +3.1 up."]}}